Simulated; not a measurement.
{"material": "amorphous Sb₄₃Ge₂₆Te₃₁", "nominal_atomic_percent": {"Ge": 26.0, "Sb": 43.0, "Te": 31.0}, "how_its_cells_were_made": "A learned potential (a NEP) cooled 6 melts of about 99 atoms (starting temperature 1200 K) at 0.7 K/ps, under 0.3 GPa, and another, PET-MAD, annealed them. VASP, in r²SCAN+rVV10 without spin, then relaxed each glass's atoms and volume at 0 K. The melts were cooled under a load, which was chosen to bring six trial glasses near their measured densities. So fast a quench leaves more disorder than a real glass has, and the composition may really crystallise or unmix.", "cell": "Number 1 of 6. One cell's values scatter about the glass's.", "atoms_in_the_cell": {"Ge": 25, "Sb": 42, "Te": 30}, "structure": {"method": "A learned potential's quench, last relaxed in r²SCAN+rVV10 by our DFT code.", "cubic_cell_side_angstrom": 14.445, "positions_angstrom": {"Ge": [[3.79, 0.28, 10.74], [0.6, 9.0, 13.01], [6.92, 13.45, 12.49], [12.7, 1.87, 4.33], [13.63, 12.72, 6.02], [0.18, 7.26, 9.57], [7.11, 10.66, 3.01], [9.4, 9.82, 3.45], [3.37, 0.82, 2.75], [0.83, 10.88, 0.25], [12.24, 7.95, 9.84], [2.29, 11.73, 4.2], [10.65, 9.92, 5.58], [6.53, 7.53, 12.64], [2.19, 3.57, 11.98], [1.44, 13.91, 3.49], [10.3, 1.14, 4.58], [0.09, 0.48, 5.28], [6.49, 12.79, 1.93], [3.03, 12.41, 6.71], [1.43, 5.83, 11.27], [9.53, 3.03, 13.65], [10.17, 3.35, 11.18], [3.34, 6.45, 0.91], [4.47, 12.28, 0.68]], "Sb": [[13.01, 3.45, 2.06], [7.35, 1.94, 0.33], [0.84, 13.5, 13.86], [13.16, 11.21, 1.91], [7.0, 5.02, 9.74], [5.36, 11.3, 12.79], [12.34, 7.9, 5.92], [5.89, 11.42, 9.2], [13.43, 1.56, 12.59], [6.43, 2.37, 7.24], [5.82, 1.53, 12.13], [11.6, 0.05, 10.79], [3.83, 6.53, 7.94], [13.82, 14.0, 1.86], [0.38, 3.88, 7.79], [10.66, 6.8, 7.89], [4.72, 4.27, 12.21], [10.53, 4.77, 3.0], [11.01, 12.4, 6.47], [8.92, 9.13, 7.5], [1.56, 9.38, 10.42], [9.54, 10.26, 11.44], [9.71, 5.47, 0.32], [5.61, 10.47, 5.21], [12.72, 5.89, 0.03], [3.1, 7.11, 3.54], [7.61, 2.13, 9.94], [8.42, 13.71, 0.29], [6.87, 6.04, 0.49], [10.7, 9.56, 1.11], [5.98, 8.21, 2.31], [3.4, 0.22, 0.11], [3.62, 7.32, 10.74], [1.07, 6.46, 13.9], [4.65, 4.11, 0.65], [1.04, 6.65, 7.1], [2.05, 1.95, 6.43], [13.26, 12.19, 11.19], [2.29, 3.13, 3.75], [10.87, 2.99, 8.14], [2.91, 10.42, 1.89], [6.69, 7.92, 6.14]], "Te": [[8.06, 9.59, 13.86], [8.05, 4.77, 7.06], [4.05, 3.76, 8.52], [9.23, 0.96, 7.01], [4.71, 14.22, 8.36], [1.49, 1.55, 10.42], [8.59, 2.64, 3.28], [10.24, 13.1, 3.79], [9.29, 5.89, 11.15], [3.69, 10.03, 7.86], [12.43, 8.29, 12.71], [8.49, 12.79, 10.47], [11.33, 12.15, 13.26], [12.59, 4.03, 5.94], [3.01, 12.35, 11.5], [4.52, 4.75, 4.33], [0.69, 12.22, 8.07], [1.29, 3.13, 14.41], [4.28, 8.51, 13.97], [14.38, 10.55, 4.46], [11.96, 10.58, 9.15], [5.68, 0.03, 3.78], [12.37, 7.59, 2.46], [11.43, 1.57, 0.34], [0.43, 5.78, 3.43], [12.7, 4.17, 11.63], [8.33, 7.36, 3.89], [12.89, 1.01, 8.44], [7.2, 8.82, 9.99], [7.35, 12.04, 6.79]]}}, "density": {"method": "The volume that VASP's r²SCAN+rVV10 gave after the learned potential's quench.", "known_error": "It was about 4% under the measured density in 32 chalcogenide glasses and films.", "g_per_cm3": 5.93}, "thermal_conductivity": {"method": "Calculated by the harmonic theory of Allen and Feldman, in r²SCAN+rVV10 without spin, by our plane-wave PAW DFT code. That relaxed the cell's atoms again at its volume, to 0.003 eV/Å, and found its force constants by perturbation theory, at 300 eV and Γ. They were interpolated to 4×4×4 wavevectors. The long-ranged forces of the Born charges are left out in this cell, where the filled and empty levels at that k-point, which may be a defect's, lie within 0.5 eV, and the levels there are smeared by 0.05 eV. A mode's diffusivity sums its couplings to the others by the heat flux, and we gave that sum's delta function a Gaussian's standard deviation of 0.33 meV, which is four spacings of the lower half of the modes. The modes have Bose–Einstein statistics, and the structure is frozen at every temperature. Anharmonicity, the long free paths of sound waves, any electrons' heat and a film's interfaces are left out.", "known_error": "It usually reads low, and it failed its check on changes. For about 35 chalcogenide glasses and films at room temperature, it gave a median of about 0.75 of the measured value, and 0.6 to 1.15 for eight in ten. Most bulk selenides read about 0.7, as did Ge₂Sb₂Te₅, the best-measured film, while one laboratory's films and two Te-rich glasses mostly read high. It followed the changes among bulk Ge–Ga–Se glasses, but among like tellurides it did worse than assuming none. Other temperatures are unchecked, and many such glasses soften or crystallise below 600 K.", "at_300_k_w_per_m_k": 0.167, "along_x_y_and_z_at_300_k_w_per_m_k": [0.177, 0.163, 0.161], "by_temperature_w_per_m_k": {"100 K": 0.156, "150 K": 0.163, "200 K": 0.165, "250 K": 0.166, "300 K": 0.167, "400 K": 0.168, "500 K": 0.168, "600 K": 0.168}}, "run_times": ["r²SCAN+rVV10 relaxation, perturbation theory and Allen–Feldman sums in our DFT code (97 atoms): 880 s on 16 vCPUs (AMD EPYC)."]}